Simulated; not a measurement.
{"formula": "LaIrP", "space_group": "I4_1md", "property": "Bader charges", "method": {"name": "r²SCAN, with Bader's analysis of the density", "program": "our DFT code", "known_error": "In our tests on over 100 crystals, our DFT code's and VASP's mean charges of an element differed by 0.01 e in the median, and by about 0.3 e at most, in perchlorates, where our DFT code's match a calculation with all the electrons."}, "notes": ["A Bader charge is not an oxidation state: in a salt it's usually smaller, and in an alloy it also counts how the atoms share the space.", "Our own script averages the atoms' charges, and gives any maximum of the density on a bond between two like atoms of a non-metal or metalloid to those atoms.", "Electrons between the atoms, as in an electride, count as an atom's unless the density has a maximum there.", "The values leave out spin–orbit coupling.", "The remaining notes are on the crystal's structure and ground state.", "A real form can lie above another if it is made at high pressure or temperature. DFT can also misrank two forms, as r²SCAN puts rutile above anatase, and hcp Co above bcc."], "caution": "The crystal's structure or ground state is in some doubt; see the notes after the results.", "structure": {"cell": {"a": 4.161, "c": 14.307}, "sites": [["La", "4a", 0, 0, 0], ["Ir", "4a", 0, 0, 0.4115], ["P", "4a", 0, 0, 0.5788]], "relaxed_in": "r²SCAN", "starting_structure": "a calculated one from the Materials Project"}, "values": {"mean_charges_e": {"La": 1.64, "Ir": -0.94, "P": -0.7}, "mean_basin_volumes_Å3": {"La": 20.1, "Ir": 22.9, "P": 19.0}}, "ground_state": {"method": "r²SCAN", "program": "our DFT code", "energy_above_hull_meV_per_atom": 36, "magnetic_order": "none"}, "notes_on_the_results": {"notes": ["The remaining notes are on the crystal's structure and ground state.", "The crystal lies 36 meV per atom above another structure of this formula, one from Alexandria in space group P2_13."]}, "run_times": {"this_property": ["Our DFT code, r²SCAN single point with Bader charges (6 atoms, 800 k-points): 28 s on 4 vCPUs (Intel Xeon)."]}}